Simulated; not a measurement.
{"formula": "Ti3Co2Ga4", "space_group": "C2/m", "property": "altermagnetism and spin splitting", "method": {"name": "r²SCAN", "program": "dft", "known_error": "Its classing of a given order agreed with a second analysis for all 137 antiferromagnets in our tests, so it is as sure as the calculated order and structure."}, "notes": ["These values belong to the calculated collinear order, which may well not be the real one, and another order would have others.", "The remaining notes are on the crystal's structure and ground state.", "r²SCAN puts the magnetic metals Cr, Fe and Co too low in energy beside many of their compounds, so one that has been made can seem unstable, most of all where that element is among its competing phases.", "r²SCAN can give a metal moments that are too large, or that the real one lacks, and can choose the wrong order."], "caution": "The crystal's structure or ground state is in some doubt; see the notes after the results.", "values": {"is_altermagnet": false, "largest_spin_moment_within_a_sphere_μB": 1.05}, "structure": {"cell": {"a": 9.249, "b": 4.163, "c": 7.728, "beta": 120.2}, "sites": [["Ti", "2a", 0, 0, 0], ["Ti", "4i", 0.3398, 0, 0.332], ["Co", "4i", 0.3928, 0, 0.7254], ["Ga", "4i", 0.0834, 0, 0.4077], ["Ga", "4i", 0.3068, 0, 0.9654]], "relaxed_in": "r²SCAN", "starting_structure": "a calculated one from the Alexandria database"}, "ground_state": {"method": "r²SCAN", "program": "dft", "energy_above_hull_meV_per_atom": 74, "magnetic_order": "antiferromagnetic"}, "notes_on_the_results": {"notes": ["In the calculated order, spins are opposed in all of the Co–Co pairs at 3.67 Å and in half at 3.77 Å. The real crystal's pattern can be another.", "It isn't an altermagnet, since a translation takes one spin's atoms to the other's, which makes the two spins' bands the same at every k-point. None of the orders that were searched is one.", "The remaining notes are on the crystal's structure and ground state.", "The crystal's relaxation moved far from the starting structure.", "In its magnetic order, a distortion strains the crystal by up to 0.3% and shifts atoms by up to 0.02 Å, which is averaged out in the structure that is given."]}}